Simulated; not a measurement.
{"formula": "SrZn(OH)4·H2O", "space_group": "P-1", "property": "lattice thermal conductivity", "of": {"temperature_K": 600}, "method": {"name": "the phonons' Boltzmann equation with three-phonon, four-phonon and isotope scattering, and wave-like tunnelling between branches, on forces from r²SCAN", "program": "The DFT code, phono3py 4.13 and FourPhonon 1.3, with our own scripts for the force constants", "known_error": "In our tests near 300 K, some in PBEsol, crystals that were too anharmonic for this method or had imaginary modes came out at 0.3 to 4 times the measured value."}, "notes": ["The crystal is taken as perfectly ordered, and any mixing of its elements on one kind of site, as in a solid solution, would usually lower the conductivity, and greatly if their masses differ widely.", "Wavevectors q are in the reciprocal axes of the conventional cell.", "The remaining notes are on the crystal's structure and ground state.", "The gap in r²SCAN is typically 20 to 30% too narrow, by our tests."], "caution": "Some of these results are doubtful; see the notes after them.", "values": {"conductivity_W_per_m_K": null}, "structure": {"cell": {"a": 6.166, "b": 6.324, "c": 7.764, "alpha": 74.98, "beta": 65.69, "gamma": 71.86}, "sites": [["Sr", "2i", 0.058, 0.4071, 0.2523], ["Zn", "2i", 0.4049, 0.7608, 0.23], ["O", "2i", 0.1771, 0.7861, 0.106], ["O", "2i", 0.1829, 0.8961, 0.7098], ["O", "2i", 0.247, 0.3256, 0.9091], ["O", "2i", 0.2805, 0.5144, 0.4307], ["O", "2i", 0.3341, 0.0324, 0.3393], ["H", "2i", 0.0511, 0.017, 0.7782], ["H", "2i", 0.1813, 0.1985, 0.9255], ["H", "2i", 0.236, 0.8129, 0.9682], ["H", "2i", 0.234, 0.9575, 0.5692], ["H", "2i", 0.4194, 0.3987, 0.4448], ["H", "2i", 0.49, 0.0598, 0.3182]], "relaxed_in": "r²SCAN", "starting_structure": "a calculated one from the Materials Project"}, "ground_state": {"method": "r²SCAN", "program": "dft", "energy_above_hull_meV_per_atom": 0, "magnetic_order": "none"}, "notes_on_the_results": {"notes": ["The conductivity isn't settled, since in displacements as large as thermal motion's at 600 K the cubic forces are 32.9% of the harmonic ones, and we trust force constants of the lattice at rest only up to 30%. The fitted force constants give no imaginary phonon.", "The calculation gives its phonons a mean width of 68.9% of their frequencies, counting none as over 100%, which is too wide for the method, whose limit is 8%. That width may be the method's error, since the crystal has stiff bonds, with phonons up to 3800 cm⁻¹, and where such bonds swing, as in a molecular ion, this method can overstate four-phonon scattering. Without four-phonon scattering, whose calculated rates are unsure once they are so high, the mean width would be 7.5%. The solution itself came to 1.86 W/(m K), as a mean over directions. That and the figures below may be far off, and count as no values. In our tests, crystals that were too anharmonic mostly came out at 0.4 to 0.9 times their measured conductivities, but CuI at 4 times. The force constants were fitted to the forces in 142 randomly displaced supercells, with Born charges found by perturbation theory with r²SCAN.", "By direction, the solution came to 1.92 W/(m K) along a, 1.77 along b and 1.79 along c, and its principal values are 1.74, 1.78 and 2.06. The lowest lies 32° from b.", "The heat capacity is 3.08 MJ/(m³ K). In displacements as large as classical thermal motion's, the cubic forces are 33% of the harmonic ones. The strongest bonds set that figure, which says little of a loosely held atom. Over all the modes, most of which carry little heat, the phonons' widths are on average 68.9% of their frequencies, and would be 7.5% without four-phonon scattering. Four-phonon collisions make 75% of the scattering of those that carry the heat.", "Half of the heat is carried by phonons below 45 cm⁻¹, and nine tenths below 132, in a spectrum that reaches 3800 and whose widest gap runs from 1675 to 2862. Half is carried by free paths of over 1.8 nm, in modes that hold 0.31% of the heat capacity. Half is carried by phonons that are faster than 2.2 km/s, and half by those that live longer than 0.60 ps. These medians follow whichever modes still carry the heat, so more scattering can raise them.", "By frequency, in steps of 20 cm⁻¹ from zero, the shares of the heat are 15, 25, 31, 9, 4, 4, 4, 2 and 2%, with 5% above 180. By branch, counted from the lowest at each wavevector, the first 6 carry 13, 34, 26, 3, 7 and 1%, and the other 72 together 17%.", "These are the 8 modes with the largest shares of the heat on this mesh of 245 wavevectors, each with its number of equivalent wavevectors, its frequency, speed and lifetime, and their joint share: branch 3 at q = (0, 0, 1/5), ×2, 45 cm⁻¹, 4.2 km/s, 2.6 ps, 10.5%; branch 2 at q = (1/7, 0, 1/7), ×2, 19 cm⁻¹, 2.3 km/s, 5.3 ps, 5.6%; branch 2 at q = (1/7, 1/7, 1/7), ×2, 22 cm⁻¹, 2.5 km/s, 3.8 ps, 5.0%; branch 1 at q = (0, 0, 1/5), ×2, 16 cm⁻¹, 2.0 km/s, 2.8 ps, 2.6%; branch 2 at q = (1/7, 0, −2/35), ×2, 25 cm⁻¹, 2.4 km/s, 1.9 ps, 2.6%; branch 3 at q = (0, 1/7, 1/5), ×2, 52 cm⁻¹, 4.0 km/s, 0.78 ps, 2.5%; branch 2 at q = (0, 1/7, 0), ×2, 17 cm⁻¹, 2.9 km/s, 1.5 ps, 2.4%; branch 1 at q = (0, 1/7, 0), ×2, 16 cm⁻¹, 2.2 km/s, 2.4 ps, 2.2%. The modes nearest Γ also stand for the longer waves that the mesh misses, so their shares, and those of the lowest frequencies, depend on the mesh. The four-phonon rates are sampled at random, so the lifetime and share of a mode that is scattered mostly that way can be far off.", "It would be 43% higher without four-phonon scattering, the same with one isotope of each element, and the same by relaxation times, which treat every collision as resisting the flow. Tunnelling between modes gives 94% of it, or 1.8 W/(m K), which is left out of the shares of the heat above. In grains of 100 nm, whose walls scatter every phonon, it is 1.86 W/(m K), or 100% as much. That includes 1.8 W/(m K) of tunnelling, which was calculated again with the walls' scattering added to the modes' widths. Of the heat in those grains, tunnelling aside, half is carried below 45 cm⁻¹ and nine tenths below 134, and the lowest three branches carry 71%. With tunnelling, the conductivity within such a grain is 1.91 W/(m K) along a, 1.77 along b and 1.78 along c. Tunnelling isn't calculated again for the mean values without four-phonon scattering and with one isotope of each element, but is held at 1.8 W/(m K).", "By the fitted force constants, the lowest optical mode at Γ is 54 cm⁻¹, moving the atoms mostly along b, with 36% of its kinetic energy on Zn, 36% on Sr and 26% on O; and the lowest mode of the waves that double the cell, at q = (0, 0, 1/2), is 34 cm⁻¹, moving the atoms mostly along b, with 38% of its kinetic energy on Sr, 31% on Zn and 29% on O. Under 40 cm⁻¹ the fit can be off by tens of cm⁻¹, and can hide a weak instability. A mode can be low because its atoms are heavy, so these shares needn't show which atom is held most loosely.", "At 600 K its phonons are strongly damped. Heat then also shifts their frequencies, which is left out, and can change the value by a third or more. The widths and the four-phonon share may be too high, and the conductivity too low, since the crystal has stiff bonds, with phonons up to 3800 cm⁻¹, and where such bonds swing, as in a molecular ion, this method can overstate four-phonon scattering. Hydrogen's zero-point motion is large, and its effect on the force constants is left out. In our test, r²SCAN gave LiH 1.5 times its measured conductivity, and NaH 3 times a pressed pellet's.", "A separate calculation of its harmonic spectrum, by frozen waves, found no imaginary mode at its own wavevectors."]}, "run_times": {"this_property": ["Drawing of randomly displaced supercells: 6 s on 4 vCPUs (AMD EPYC).", "r²SCAN single point, 124 runs: from 6 s (104 atoms, 4 k-points) to 17 s (130 atoms, 2×2×2 k-mesh) on 16 vCPUs (AMD EPYC), summing to 21 min.", "r²SCAN single point, 22 runs: from 15 s (78 atoms, 4 k-points) to 18 s (104 atoms, 2 k-points) on 4 vCPUs (AMD EPYC), summing to 6.0 min.", "r²SCAN DFPT permittivity and Born charges with their ground state (26 atoms, 48 k-points, further k-points of its own for the field's response): 23 s on 16 vCPUs (AMD EPYC).", "phono3py and FourPhonon, phonon Boltzmann transport with three-phonon scattering and randomly sampled four-phonon processes, after a fit of force constants to given forces (26 atoms, 245 three-phonon q-points): 30 min on 16 vCPUs (AMD EPYC).", "Together these used 14 vCPU-hours."]}}